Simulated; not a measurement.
{"formula": "Ba2GaNbO6", "space_group": "Fm-3m", "property": "electronic permittivity and Born charges", "method": {"name": "HSE06 perturbation theory, with the ions held, on the structure from r²SCAN", "program": "dft", "known_error": "In our tests of HSE06 on 19 crystals without moments, the electronic permittivity was typically 2% from the measured one, and at worst 35% too low."}, "notes": ["The indices and the reflectance, at normal incidence, hold well below the gap and above the vibrations, and the polarisability is by Clausius and Mossotti's relation.", "Tensors have x along a and y in the plane of a and b, and a Born tensor is that of the atom at its site's listed position, with a row for each direction of the field.", "The structure's stability wasn't tested in HSE06.", "The remaining notes are on the crystal's structure and ground state.", "In a wide-gap oxide of Ti, V, Nb, Ta, Mo or W, the gap in r²SCAN is typically 0 to 15% below the measured edge of absorption, by our tests."], "structure": {"cell": {"a": 8.064}, "sites": [["Ba", "8c", 0.25, 0.25, 0.25], ["Ga", "4a", 0, 0, 0], ["Nb", "4b", 0.5, 0.5, 0.5], ["O", "24e", 0.2516, 0, 0]], "relaxed_in": "r²SCAN", "starting_structure": "a calculated one from the Alexandria database"}, "values": {"electronic_permittivity": 4.48, "refractive_index": 2.12, "principal_refractive_indices": [2.116, 2.116, 2.116], "birefringence": 0.0, "reflectance_below_the_gap": 0.128, "electronic_polarisability_Å3_per_formula_unit": 16.8, "electronic_permittivity_tensor": [[4.48, 0, 0], [0, 4.48, 0], [0, 0, 4.48]], "born_charges_e": [{"site": "Ba", "mean": 2.78}, {"site": "Ga", "mean": 4.43}, {"site": "Nb", "mean": 6.59}, {"site": "O", "mean": -2.76, "tensor": [[-4.24, 0, 0], [0, -2.02, 0], [0, 0, -2.02]]}]}, "ground_state": {"method": "r²SCAN", "program": "dft", "energy_above_hull_meV_per_atom": 0, "magnetic_order": "none"}, "run_times": {"this_property": ["HSE06 single point (10 atoms, 3×3×3 k-mesh): 12 s on 16 vCPUs (Intel Xeon).", "HSE06 DFPT permittivity and Born charges with their ground state (10 atoms, 3×3×3 k-mesh, further k-points of its own for the field's response): 35 s on 16 vCPUs (Intel Xeon).", "Together these used 13 vCPU-minutes."]}}